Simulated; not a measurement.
{"formula": "C5H5Br2N3", "space_group": "Pbcn", "property": "orbital make-up of the electronic states", "method": {"name": "r²SCAN+rVV10, with Löwdin's projections of the states", "program": "our DFT code", "known_error": "In our tests on 61 crystals, our DFT code and VASP agreed within 0.05 eV on a centre and 1 point on a share nine times in ten, but another choice of orbitals often changes a share by 10 to 60% of itself, and typically moves a centre by 0.1 eV, or by 0.3 for an early metal's d and 0.7 for a metal's p."}, "notes": ["Our DFT code projects the states on free atoms' orbitals, made orthogonal by Löwdin's method, and our own script averages over energy, so counts and shares are approximate.", "A shell's centre is the mean energy of the middle 80% of its filled states, over all its element's atoms, and its marks are the means around their 10% and 90% points. Its count includes its share of the bonds, so a formally empty shell has one too.", "Energies are from the valence-band top, and states are counted down to −12 eV. A shell may have gaps between its marks, so its centre is a mean and needn't be a level. Weight in a distant band can pull a mark far out, and the centre too.", "The shares of the highest filled and the lowest empty state are means over any states that are degenerate with them. Those within 0.3 eV can differ, since a flatter band nearby can outweigh that state.", "The rest of the states lies in shells that aren't named, such as most elements' outer s, or in no orbital, as between the atoms.", "These states are calculated without spin–orbit coupling, which would split Br 4p.", "The remaining notes are on the crystal's structure and ground state.", "In a crystal of molecules, the gap in r²SCAN+rVV10 was typically 35 to 45% narrower than by G₀W₀ in our tests."], "caution": "Some of these results are doubtful; see the notes after them.", "values": {"filled_shells": {"C 2p": {"electrons_per_atom": 2.5, "centre_eV": -6.03, "lower_mark_eV": -10.6, "upper_mark_eV": -1.4}, "H 1s": {"electrons_per_atom": 0.5, "centre_eV": -7.68, "lower_mark_eV": -10.5, "upper_mark_eV": -5.3}, "N 2p": {"electrons_per_atom": 3.9, "centre_eV": -5.43, "lower_mark_eV": -10.0, "upper_mark_eV": -1.4}, "Br 4p": {"electrons_per_atom": 5.0, "centre_eV": -3.25, "lower_mark_eV": -6.3, "upper_mark_eV": -1.7}}, "shares_within_0.3_eV_of_the_valence_band_top_percent": {"C 2p": 51, "N 2p": 28, "Br 4p": 18, "the rest": 3}, "shares_within_0.3_eV_of_the_conduction_band_bottom_percent": {"C 2p": 66, "N 2p": 21, "H 1s": 2, "Br 4p": 2, "the rest": 9}, "shares_of_the_highest_filled_state_percent": {"C 2p": 50, "N 2p": 27, "Br 4p": 21, "the rest": 2}, "shares_of_the_lowest_empty_state_percent": {"C 2p": 64, "N 2p": 20, "H 1s": 3, "Br 4p": 3, "the rest": 10}}, "structure": {"cell": {"a": 12.134, "b": 11.79, "c": 4.843}, "sites": [["C", "4c", 0, 0.1524, 0.25], ["C", "8d", 0.0662, 0.3306, 0.0746], ["C", "8d", 0.0706, 0.2118, 0.0787], ["H", "4c", 0, 0.0606, 0.25], ["H", "8d", 0.0969, 0.4734, 0.8601], ["H", "8d", 0.1696, 0.3571, 0.7497], ["N", "4c", 0, 0.3867, 0.25], ["N", "8d", 0.1295, 0.3961, 0.9059], ["Br", "8d", 0.1696, 0.1339, 0.8417]], "relaxed_in": "r²SCAN+rVV10", "starting_structure": "a measured one from the Crystallography Open Database"}, "ground_state": {"method": "r²SCAN+rVV10", "program": "our DFT code", "energy_above_hull_meV_per_atom": 231, "magnetic_order": "none"}, "notes_on_the_results": {"notes": ["What a shell has below the lowest energy that is counted, as in the 2s bands of N, O and F, is left out, so its count can be short. That limit may run through a band here, so the marks and centres of C 2p and H 1s may depend on it."]}, "run_times": {"this_property": ["Our DFT code, r²SCAN+rVV10 single point with density of states (60 atoms, 45 k-points, 300-point k-mesh for the density of states): 2.1 min on 16 vCPUs (Intel Xeon)."]}}